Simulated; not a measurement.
{"formula": "PdAsTe4", "space_group": "P2/m", "property": "relaxed structure and formation energy", "method": {"name": "r²SCAN+rVV10", "program": "dft", "known_error": "On layered crystals in our tests, it missed measured formation enthalpies by 0.08 eV per atom and volumes by 1.9% on average. Its competing phases and elements may have used any of our builds. Put on one zero, their energies agreed within 0.13 meV per atom in nine of ten, but about one magnetic run in fifty ended in another state."}, "notes": ["The values with spin–orbit coupling rest on a further run, with no atom moved. All the others leave it out.", "The hull is built from a list of measured and predicted phases of these elements, in the same method. Most of those were relaxed by a learned potential and then loosely by DFT, which in a few left the potential's cell as it was.", "In our tests the cohesive energies of 22 transition metals missed by 0.4 eV per atom on average, and a compound carries its elements' errors in proportion.", "The states at the Fermi level are averaged over about 0.1 eV.", "A label such as Te1 counts that element's sites, in the structure's order.", "The formation energy is relative to fcc Pd (ferromagnetic in r²SCAN+rVV10, unlike the real metal; the moments lower that metal by about 10 meV per Pd atom), grey As and trigonal Te.", "Our list of phases has no other structure of this formula, so none was compared."], "values": {"formation_energy_eV_per_atom": -0.098, "energy_above_hull_meV_per_atom": 80, "cohesive_energy_eV_per_atom": 3.02, "band_gap_eV": 0.0, "states_at_fermi_level_per_eV_per_atom": 0.53, "unenhanced_sommerfeld_coefficient_mJ_per_K2_per_mol_of_atoms": 1.24, "density_g_per_cm3": 7.12, "volume_Å3_per_atom": 26.88, "magnetic_order": "none", "formation_energy_with_spin_orbit_eV_per_atom": -0.104, "band_gap_with_spin_orbit_eV": 0.0, "states_at_fermi_level_with_spin_orbit_per_eV_per_atom": 0.52, "dimensions_of_bonding": 2, "is_polar": false, "nearest_neighbours_Å": {"Pd–Te": 2.7, "As–Te": 2.8}, "neighbours": {"Pd": "6 Te (4 at 2.70 and 2 at 2.71 Å) [PdTe₆ octahedron, angles 86 to 94°]", "As": "6 Te (2 at 2.80 and 4 at 2.84 Å)", "Te1": "1 Pd at 2.71 Å and 2 As at 2.84 Å", "Te2": "2 Pd at 2.70 Å and 1 As at 2.80 Å"}, "shortest_distances_of_other_pairs_Å": {"Pd–Pd": 3.95}, "lowest_mixture_of_other_formulas": [{"formula": "PdTe2", "space_group": "P-3m1", "share_of_atoms": 0.5, "formation_energy_eV_per_atom": -0.349, "structure_is_from": "the Materials Project"}, {"formula": "As2Te3", "space_group": "C2/m", "share_of_atoms": 0.417, "formation_energy_eV_per_atom": -0.007, "structure_is_from": "the Materials Project"}, {"formula": "Te", "share_of_atoms": 0.083}], "energy_above_that_mixture_meV_per_atom": 80}, "structure": {"cell": {"a": 6.511, "b": 3.948, "c": 6.708, "beta": 110.75}, "sites": [["Pd", "1a", 0, 0, 0], ["As", "1f", 0, 0.5, 0.5], ["Te", "2m", 0.2715, 0, 0.7729], ["Te", "2n", 0.2526, 0.5, 0.2379]], "relaxed_in": "r²SCAN+rVV10", "before_relaxation": {"source": "a calculated one from the Alexandria database", "space_group": "P2/m", "cell": {"a": 6.576, "b": 4.082, "c": 6.734, "beta": 113.16}, "sites": [["Pd", "1a", 0, 0, 0], ["As", "1f", 0, 0.5, 0.5], ["Te", "2m", 0.2732, 0, 0.7812], ["Te", "2n", 0.2537, 0.5, 0.2415]]}}, "notes_on_the_results": {"notes": ["DFT reaches this structure both by itself and after a learned potential has taken the relaxation's first steps. No distortion of lower symmetry was looked for, except any that an order of spins or orbitals brings, so the crystal may be unstable against one.", "The strongest bonds, judged by their lengths, form layers, and the shortest contact between those is Te–Te at 3.42 Å.", "No lower state came from starting with parallel spins."]}, "run_times": {"relaxation_and_ground_state": ["The learned potential PET-MAD, first guess at the structure, which DFT may not use (6 atoms): 16 s on 4 vCPUs (AMD EPYC).", "r²SCAN+rVV10 single point, 3 runs (6 atoms): from 9 s (54 k-points, spin-polarised) to 13 s (60 k-points, spin-polarised) on 4 vCPUs (AMD EPYC), summing to 31 s.", "r²SCAN+rVV10 single point, 2 runs (6 atoms, 210 k-points, spin-polarised, light settings): 7 to 8 s each on 16 vCPUs (AMD EPYC).", "r²SCAN+rVV10 relaxation, 4 runs (6 atoms): from 9 s (96 k-points, 6 steps) to 28 s (540 k-points, 8 steps) on 16 vCPUs (AMD EPYC), summing to 72 s.", "r²SCAN+rVV10 relaxation (6 atoms, 96 k-points, 4 steps): 11 s on 4 vCPUs (AMD EPYC).", "r²SCAN+rVV10 single point with band energies (6 atoms, 270 k-points, bands at 401 k-points): 13 s on 16 vCPUs (AMD EPYC).", "r²SCAN+rVV10 single point with density of states (6 atoms, 120 k-points, 960-point k-mesh for the density of states): 9 s on 16 vCPUs (AMD EPYC).", "r²SCAN+rVV10+SOC single point with density of states (6 atoms, 120 k-points, 960-point k-mesh for the density of states): 28 s on 16 vCPUs (AMD EPYC).", "Together these used 40 vCPU-minutes."]}}